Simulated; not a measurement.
{"formula": "C10H10Br2HgN6O2", "space_group": "P-1", "property": "spin–orbit splittings at the band edges", "method": {"name": "r²SCAN with spin–orbit coupling", "program": "dft", "known_error": "In our tests on 11 semiconductors with no atom heavier than tellurium, r²SCAN's split-off energies were typically 5% under the measured ones (in Carrier and Wei, arXiv:cond-mat/0403409), while its gaps are usually too narrow, and its spin splittings have had only one test against measurement (Sakano et al., arXiv:1205.3005)."}, "notes": ["The bands, and so the gap, were made self-consistent with spin–orbit coupling, with no atom moved.", "The crystal has an inversion, which with time reversal keeps every level twofold, so no band's spins are split.", "Coordinates of k are in the reciprocal axes of the conventional cell.", "The remaining notes are on the crystal's structure and ground state.", "The gap in r²SCAN+rVV10 is typically 20 to 30% too narrow, by our tests."], "structure": {"cell": {"a": 3.863, "b": 6.404, "c": 14.736, "alpha": 102.13, "beta": 93.23, "gamma": 98.31}, "sites": [["Hg", "1a", 0, 0, 0], ["C", "2i", 0.1064, 0.4814, 0.7077], ["C", "2i", 0.1039, 0.5785, 0.8016], ["C", "2i", 0.1227, 0.1423, 0.2395], ["C", "2i", 0.1258, 0.2416, 0.3331], ["C", "2i", 0.2785, 0.1362, 0.4042], ["O", "2i", 0.409, 0.9701, 0.3769], ["N", "2i", 0.0094, 0.2327, 0.1725], ["N", "2i", 0.0078, 0.4291, 0.3599], ["N", "2i", 0.2727, 0.2306, 0.4932], ["H", "2i", 0.2022, 0.3285, 0.6874], ["H", "2i", 0.1954, 0.5049, 0.8565], ["H", "2i", 0.1575, 0.3635, 0.5128], ["H", "2i", 0.2169, -0.0108, 0.2189], ["H", "2i", 0.3842, 0.1629, 0.5426], ["Br", "2i", 0.3769, 0.749, 0.0586]], "relaxed_in": "r²SCAN+rVV10", "starting_structure": "a measured one from the Crystallography Open Database"}, "values": {"r²SCAN_gap_without_the_coupling_eV": 2.29, "r²SCAN_gap_with_the_coupling_eV": 2.25, "valence_top_at": "zone-boundary point k = (0, 0.5, −0.5)", "conduction_bottom_at": "near k = (0.06, −0.49, 0.65)", "valence_spin_splitting_meV": 0, "valence_spin_splitting_coefficient_α_eV_Å": 0, "conduction_spin_splitting_meV": 0, "conduction_spin_splitting_coefficient_α_eV_Å": 0}, "ground_state": {"method": "r²SCAN+rVV10", "program": "dft", "energy_above_hull_meV_per_atom": 210, "magnetic_order": "none"}, "notes_on_the_results": {"notes": ["Without the coupling, neither edge is a threefold level that lies clear of the other bands, so no split-off energy is given.", "The remaining notes are on the crystal's structure and ground state.", "Its volume ends 7% smaller than in the measured structure from which it began. The calculation leaves out thermal and zero-point expansion."]}, "run_times": {"this_property": ["r²SCAN single point, 2 runs (31 atoms): 11 s (32 k-points) and 32 s (120 k-points) on 16 vCPUs (Intel Xeon).", "r²SCAN single point with band energies, 2 runs (31 atoms, 32 k-points): 10 s (bands at 25 k-points) and 50 s (bands at 150 k-points) on 16 vCPUs (Intel Xeon).", "r²SCAN+SOC single point with band energies (31 atoms, 32 k-points, with a search for the band edges over many further k-points): 14 s on 16 vCPUs (Intel Xeon).", "Together these used 31 vCPU-minutes."]}}